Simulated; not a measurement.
{"formula": "Sr2CrO4", "space_group": "I4/mmm", "property": "electric field gradients and quadrupole couplings", "method": {"name": "r²SCAN+U (U = 1 eV on Cr)", "program": "dft", "known_error": "In our tests on 74 crystals, none a known magnet or with a U, 83 quadrupole couplings lay typically 10% from the measured ones, but small ones can be far off, and in four salts with nearly degenerate d orbitals Fe's Mössbauer splittings were mostly 1.6 to 3 times too large."}, "notes": ["The gradients are for atoms at rest. Vzz is the tensor's principal value of largest size. A coupling is the size of eQVzz/h, for the isotope's tabulated quadrupole moment Q (Stone, IAEA, INDC(NDS)-0833, 2021). A site's number counts its element's sites in the structure's order.", "The gradients are those of the magnetic state, whose order, uneven filling of the orbitals or slight distortion can give a site a gradient or an asymmetry that the structure's symmetry forbids. Where it makes a site's atoms differ, the largest is given. An NQR line leaves out the hyperfine field of that order, which would split it.", "The remaining notes are on the crystal's structure and ground state.", "A real form can lie above another if it is made at high pressure or temperature. DFT can also misrank two forms, as r²SCAN puts rutile above anatase, and hcp Co above bcc.", "r²SCAN+U can choose the wrong magnetic order, or give one to a crystal that really has none."], "caution": "The crystal's structure or ground state is in some doubt; see the notes after the results.", "structure": {"cell": {"a": 3.838, "c": 12.405}, "sites": [["Sr", "4e", 0, 0, 0.3574], ["Cr", "2a", 0, 0, 0], ["O", "4c", 0, 0.5, 0], ["O", "4e", 0, 0, 0.1553]], "relaxed_in": "r²SCAN+U (U = 1 eV on Cr)", "starting_structure": "a calculated one from the Materials Project"}, "values": {"sites": {"Sr": {"Vzz_1e21_V_per_m2": -3.1, "asymmetry": 0.65, "isotope": "87Sr", "quadrupole_coupling_size_MHz": 22.8, "highest_NQR_line_MHz": 3.67}, "Cr": {"Vzz_1e21_V_per_m2": -8.47, "asymmetry": 0.42, "isotope": "53Cr", "quadrupole_coupling_size_MHz": 30.7, "highest_NQR_line_MHz": 15.8}, "O1": {"Vzz_1e21_V_per_m2": 7.37, "asymmetry": 0.33, "Vzz_axis": "at right angles to c (towards a neighbouring Cr)", "isotope": "17O", "quadrupole_coupling_size_MHz": 4.56, "highest_NQR_line_MHz": 1.34}, "O2": {"Vzz_1e21_V_per_m2": -3.6, "asymmetry": 0.61, "Vzz_axis": "at right angles to c", "isotope": "17O", "quadrupole_coupling_size_MHz": 2.23, "highest_NQR_line_MHz": 0.628}}}, "ground_state": {"method": "r²SCAN+U", "program": "dft", "energy_above_hull_meV_per_atom": 8, "magnetic_order": "antiferromagnetic"}, "notes_on_the_results": {"notes": ["By Löwdin's projections, O1's p orbital along the axis of Vzz holds 1.55 electrons, and the two across it 1.71 each on average; O2's p orbital along the axis of Vzz holds 1.72 electrons, and the two across it 1.62 each on average. These counts move charge from anions to cations, so they compare only between sites with like neighbours, and to about 0.03 electron. So small an imbalance says little about the gradient.", "The remaining notes are on the crystal's structure and ground state.", "The crystal lies 8 meV per atom above another structure of this formula, a measured one (COD 1539958) in space group Pna2_1.", "The electrons with a U may settle in several states, and this is the lowest that a search found in this cell.", "In our tests on oxides of tetravalent or pentavalent Cr, so narrow a gap in r²SCAN with a U was typically a quarter of HSE06's. So it may be several times too narrow, though the only one that we could set against measurement was too wide."]}, "run_times": {"this_property": ["r²SCAN+U single point with electric field gradients (14 atoms, 200 k-points, spin-polarised): 12 s on 16 vCPUs (AMD EPYC).", "r²SCAN+U single point (14 atoms, 200 k-points, spin-polarised): 8 s on 16 vCPUs (AMD EPYC).", "Together these used 5.3 vCPU-minutes."]}}